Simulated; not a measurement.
{"formula": "PtP2", "space_group": "Pa-3", "property": "electric field gradients and quadrupole couplings", "method": {"name": "r²SCAN", "program": "dft", "known_error": "In our tests on 74 crystals, 83 quadrupole couplings of various elements lay typically 10% from the measured ones, and within 25% four times in five, though small ones can be far off."}, "notes": ["The gradients are for atoms at rest. Vzz is the tensor's principal value of largest size.", "Spin–orbit coupling is left out, which can move the gradients at and beside Pt. In our tests it moved some heavy elements' by next to nothing, and Bi's in Bi₂Se₃ by over half.", "The remaining notes are on the crystal's structure and ground state.", "The gap in r²SCAN is typically 20 to 30% too narrow, by our tests."], "caution": "The crystal's structure or ground state is in some doubt; see the notes after the results.", "values": {"sites": {"Pt": {"Vzz_1e21_V_per_m2": null}, "P": {"Vzz_1e21_V_per_m2": 2.74, "asymmetry": 0.0, "Vzz_axis": "along ⟨111⟩ (towards a neighbouring P)"}}}, "structure": {"cell": {"a": 5.725}, "sites": [["Pt", "4a", 0, 0, 0], ["P", "8c", 0.3901, 0.3901, 0.3901]], "relaxed_in": "r²SCAN", "starting_structure": "a measured one from the Crystallography Open Database"}, "ground_state": {"method": "r²SCAN", "program": "dft", "energy_above_hull_meV_per_atom": 0, "magnetic_order": "none"}, "notes_on_the_results": {"notes": ["In 10²¹ V/m², Vzz comes out as −4.7 (asymmetry 0.00) at Pt. That isn't given as a value, since it's what is left of large parts that cancel, on which our codes have disagreed.", "By Löwdin's projections, P's p orbital along the axis of Vzz holds 1.03 electrons, and the two across it 1.25 each on average. These counts move charge from anions to cations, so they compare only between sites with like neighbours, and to about 0.03 electron. They can explain a change of tens of percent in a gradient, but no smaller one.", "The remaining notes are on the crystal's structure and ground state.", "Learned potentials relaxed some other structures of this formula and put them higher, and DFT didn't calculate them, so one may still be lower."]}, "run_times": {"this_property": ["r²SCAN single point with electric field gradients (12 atoms, 250 k-points): 5 s on 4 vCPUs (AMD EPYC).", "r²SCAN single point (12 atoms, 250 k-points): 6 s on 4 vCPUs (AMD EPYC).", "Together these used 44 vCPU-seconds."]}}